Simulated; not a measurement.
{"formula": "NaC4N3", "space_group": "P-1", "property": "band gap under pressure", "method": {"name": "r²SCAN, from cells of slightly less and more volume with the shape and atoms relaxed, at 0 K", "program": "dft", "known_error": "In our tests of r²SCAN on nine mostly stiff crystals without moments, the gap's dE/d ln V was on average 1.0 eV from the measured one and its dE/dP 7 meV per GPa, though a soft crystal's error per GPa can be many times that."}, "notes": ["The remaining notes are on the crystal's structure and ground state.", "The gap in r²SCAN is typically 20 to 30% too narrow, by our tests."], "structure": {"cell": {"a": 3.693, "b": 7.672, "c": 9.248, "alpha": 73.89, "beta": 90, "gamma": 80.22}, "sites": [["Na", "2i", 0.1792, 0.1517, 0.3409], ["C", "2i", 0.2345, 0.2299, 0.9494], ["C", "2i", 0.2516, 0.1825, 0.7003], ["C", "2i", 0.2871, 0.2926, 0.7945], ["C", "2i", 0.3585, 0.4706, 0.7334], ["N", "2i", 0.1901, 0.182, 0.0774], ["N", "2i", 0.2235, 0.0913, 0.6206], ["N", "2i", 0.4161, 0.6196, 0.684]], "relaxed_in": "r²SCAN", "starting_structure": "a calculated one from the Materials Project"}, "values": {"gap_slope_with_pressure_meV_per_GPa": 103, "gap_slope_with_log_volume_eV": -1.52, "least_direct_gap_slope_with_log_volume_eV": -1.31, "hydrostatic_bulk_modulus_GPa": 14.7}, "ground_state": {"method": "r²SCAN", "program": "dft", "energy_above_hull_meV_per_atom": 304, "band_gap_eV": 3.98, "magnetic_order": "none"}, "notes_on_the_results": {"notes": ["With 2% less and more volume (steps of 0.02 in ln V), and the shape and atoms relaxed, the pressure changes by +0.32 and −0.27 GPa, which is a bulk modulus of 14.7 GPa. Each 1% of volume changes a by 0.49%, b by 0.19% and c by 0.17%, and the angles too.", "The r²SCAN gap changes by +32 meV when squeezed and by −28 meV when stretched, so dE/d ln V is −1.52 eV and dE/dP is 102.8 meV per GPa.", "The least direct gap changes by +28 meV when squeezed and by −24 meV when stretched, so its dE/d ln V is −1.31 eV and its dE/dP is 88.7 meV per GPa."]}, "run_times": {"this_property": ["r²SCAN relaxation in a fixed cell, 11 runs (16 atoms, 180 k-points): from 12 s (3 steps) to 35 s (5 steps) on 16 vCPUs (AMD EPYC), summing to 3.8 min.", "r²SCAN single point with band energies, 3 runs (16 atoms): from 7 s (36 k-points, bands at 83 k-points) to 10 s (48 k-points, bands at 83 k-points) on 16 vCPUs (AMD EPYC), summing to 24 s.", "Together these used 67 vCPU-minutes."]}}